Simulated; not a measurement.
{"formula": "TiZn6Al", "space_group": "Cmmm", "property": "orbital make-up of the electronic states", "method": {"name": "r²SCAN, with Löwdin's projections of the states", "program": "our DFT code", "known_error": "In our tests on 61 crystals, our DFT code and VASP agreed within 0.05 eV on a centre and 1 point on a share nine times in ten, but another choice of orbitals often changes a share by 10 to 60% of itself, and typically moves a centre by 0.1 eV, or by 0.3 for an early metal's d and 0.7 for a metal's p."}, "notes": ["Our DFT code projects the states on free atoms' orbitals, made orthogonal by Löwdin's method, and our own script averages over energy, so counts and shares are approximate.", "A shell's centre is the mean energy of the middle 80% of its filled states, over all its element's atoms, and its marks are the means around their 10% and 90% points. Its count includes its share of the bonds, so a formally empty shell has one too.", "In our tests against measurement (in arXiv:1505.05245 and arXiv:2007.11150), r²SCAN put the d states of Zn and Cd 1.6 to 3.2 eV too high.", "Energies are from the Fermi level, and states are counted down to −17 eV. A shell may have gaps between its marks, so its centre is a mean and needn't be a level. Weight in a distant band can pull a mark far out, and the centre too.", "Densities of states are of both spins, and are converged to about 5%, except beside narrow peaks and in dips. Those at the Fermi level are averaged over about 0.1 eV, so beside a steep edge they take in its tail."], "caution": "Some of these results are doubtful; see the notes after them.", "values": {"filled_shells": {"Ti 3d": {"electrons_per_atom": 3.5, "centre_eV": -1.5, "lower_mark_eV": -5.1, "upper_mark_eV": -0.3}, "Zn 3d": {"electrons_per_atom": 10.0, "centre_eV": -7.83, "lower_mark_eV": -8.4, "upper_mark_eV": -7.3}, "Al 3p": {"electrons_per_atom": 3.3, "centre_eV": -4.32, "lower_mark_eV": -8.5, "upper_mark_eV": -1.3}}, "states_at_the_fermi_level_per_eV_per_atom": 0.28, "mean_states_per_eV_per_atom_in_ranges_from_the_fermi_level": {"−1.5 to 0 eV": 0.4, "−0.3 to 0 eV": 0.31, "0 to 0.3 eV": 0.25, "0 to 1.5 eV": 0.46}, "shares_at_the_fermi_level_percent": {"Ti 3d": 51, "Al 3p": 5, "Zn 3d": 2, "the rest": 41}, "states_at_the_fermi_level_per_eV_per_atom_of_its_element": {"Ti 3d": 1.14, "Zn 3d": 0.008, "Al 3p": 0.12}}, "structure": {"cell": {"a": 6.531, "b": 8.703, "c": 4.146}, "sites": [["Ti", "2a", 0, 0, 0], ["Zn", "4e", 0.25, 0.25, 0], ["Zn", "4h", 0.2788, 0, 0.5], ["Zn", "4j", 0, 0.2194, 0.5], ["Al", "2b", 0.5, 0, 0]], "relaxed_in": "r²SCAN", "starting_structure": "a calculated one from the Alexandria database"}, "ground_state": {"method": "r²SCAN", "program": "our DFT code", "energy_above_hull_meV_per_atom": 106, "magnetic_order": "none"}, "notes_on_the_results": {"notes": ["Within 1.5 eV of the Fermi level the density of states, per eV and atom and averaged over about 0.1 eV, is highest (0.74) at +1.30 eV. Within 1.5 eV of the Fermi level it is lowest (0.25) at +0.10 eV.", "The rest of the states lies in shells that aren't named, such as most elements' outer s, or in no orbital, as between the atoms. At the Fermi level it is so large that the named shells are a poor description. Most metals' empty p shells aren't projected on, so their neighbours' counts and shares take in part of that weight."]}, "run_times": {"this_property": ["Our DFT code, r²SCAN single point with density of states (8 atoms, 441 k-points, 2,704-point k-mesh for the density of states): 11 s on 16 vCPUs (AMD EPYC)."]}}